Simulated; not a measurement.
{"formula": "SrAl2Se4", "space_group": "Cccm", "property": "point defect", "of": {"defect": "Si on Al's site"}, "method": {"name": "DD-RSH-CAM supercell at one k-point, with the atoms held where r²SCAN+rVV10 left them after a search in PBEsol, and corrected for its size", "program": "VASP 6.6.1, with our DFT code for the band gap and the permittivities, and pydefect 0.10.1 for the correction", "known_error": "Seventeen donors' levels were 0.19 eV from measured ones on average, but the six deeper than 0.1 eV were 0.4 off and the worst 1.7."}, "notes": ["Charges from +1 to −3 were calculated, in a supercell of 56 atoms whose images lie 12.4 Å apart. There, at one mean-value k-point, away from Γ, VASP relaxed 19 defect structures with PBEsol, and then, with r²SCAN+rVV10, the best at each charge that the defect held. A relaxation stops, often at its first step in the second functional, once it is predicted to gain under 4 meV more in the first or 8 meV in the second, and that gain is counted. One that runs out of steps may have up to 50 meV left. The size correction (after Kumagai and Oba) uses a static permittivity of 7.9 to 9.6 by axis.", "Only the nearest neighbours are listed, so longer bonds may be left out.", "The remaining notes are on the crystal's structure and ground state.", "The gap in r²SCAN+rVV10 is typically 20 to 30% too narrow, by our tests."], "structure": {"cell": {"a": 6.204, "b": 10.927, "c": 10.959}, "sites": [["Sr", "4a", 0, 0, 0.25], ["Al", "8l", 0.001, 0.2591, 0], ["Se", "8k", 0.25, 0.25, 0.1672], ["Se", "8l", 0.2365, 0.9167, 0]], "relaxed_in": "r²SCAN+rVV10", "starting_structure": "a calculated one from the Materials Project"}, "values": {"host_band_gap_eV": 4.77, "stable_charges": [1, -1, -3], "further_charges_may_be_stable": true, "transition_levels": [{"charges": "+1/-1", "above_valence_band_eV": 3.33, "below_conduction_band_eV": 1.44}, {"charges": "-1/-3", "above_valence_band_eV": 4.19, "below_conduction_band_eV": 0.58}]}, "ground_state": {"method": "r²SCAN+rVV10", "program": "our DFT code", "energy_above_hull_meV_per_atom": 0, "magnetic_order": "none"}, "notes_on_the_results": {"notes": ["VASP then ran DD-RSH-CAM on five of the defect's structures and on the perfect cell, with the atoms held. Those are the states that were stable in r²SCAN or might become so, and the hybrid hasn't tested any other charge. The valence-band top is the perfect cell's highest level, moved by r²SCAN's step from its k-point to the true top, and the gap of 4.8 eV is DD-RSH-CAM's by our DFT code. DD-RSH-CAM's share of exact exchange falls from 100% at short range to 20% at long range, which is the inverse of the crystal's electronic permittivity, and is half way between at 0.4 Å.", "As the Fermi level rises through the gap, the defect's charge goes from +1 to −1, then −3. (+1/−1) lies 3.33 eV above the valence-band top and 1.44 eV below the conduction-band bottom. It takes more than one electron at once, but there the charge 0 lies 0.04 eV higher, so near that a negative U isn't shown. (−1/−3) lies 4.19 eV above the valence-band top and 0.58 eV below the conduction-band bottom. It takes more than one electron at once (negative U), and there the charge −2 lies 0.18 eV higher.", "Counting from the valence-band top, the study from r²SCAN+rVV10's energies, in HSE06's gap of 4.1 eV, has (+1/0) at 2.83 eV; (0/−1) at 2.89 eV; (−1/−3) at 3.76 eV. That puts (+1/0) 1.27 eV, (0/−1) 1.21 eV and (−1/−3) 0.34 eV below HSE06's conduction-band bottom.", "At a charge of +1, it has 4 Se at 2.30 Å, where Al had 4 Se at 2.38 to 2.42 Å. At a charge of −1, it has 3 Se at 2.43 Å, where Al had 4 Se at 2.38 to 2.42 Å (of which 1 Se is now 3.09 Å away), and lies 0.4 Å off the site, and one Se atom has moved 0.8 Å away from the defect's site. At a charge of −3, it has 2 Se at 2.37 to 2.50 Å and 1 Al at 2.46 Å, where Al had 4 Se at 2.38 to 2.42 Å (of which 2 Se are now 3.25 to 3.28 Å away), and lies 0.7 Å off the site, and 2 Se atoms have moved 0.8 to 1.0 Å off their sites."]}, "run_times": {"this_property": ["Our DFT code, r²SCAN DFPT permittivity and Born charges with their ground state (14 atoms, 32 k-points, further k-points of its own for the field's response): 18 s on 16 vCPUs (AMD EPYC).", "Our DFT code, RPA@r²SCAN dielectric matrix at one q-point with its ground state (14 atoms, 3 k-points, 1,549 empty bands, 150 eV screening cutoff): 77 s on 16 vCPUs (Intel Xeon).", "Our DFT code, DD-RSH-CAM single point (14 atoms, 18 k-points): 60 s on 16 vCPUs (Intel Xeon).", "Our DFT code, DD-RSH-CAM's screened stand-in single point with band energies (14 atoms, 18 k-points, bands at 5 k-points): 2.6 min on 16 vCPUs (Intel Xeon).", "Our DFT code, r²SCAN single point, 2 runs (14 atoms): 10 s (32 k-points) and 17 s (108 k-points) on 4 vCPUs (AMD EPYC).", "Our DFT code, r²SCAN single point with band energies (14 atoms, 32 k-points, bands at 57 k-points): 11 s on 16 vCPUs (AMD EPYC).", "Our DFT code, r²SCAN single point with band energies (14 atoms, 32 k-points, bands at 26 k-points): 15 s on 4 vCPUs (AMD EPYC).", "Our DFT code, HSE06 single point with band energies (14 atoms, 18 k-points, bands at 5 k-points): 47 s on 16 vCPUs (AMD EPYC).", "Our DFT code, r²SCAN single point with band energies (14 atoms, 75 k-points, bands at 4 k-points): 9 s on 4 vCPUs (AMD EPYC).", "Our DFT code, r²SCAN DFPT Γ-point phonons, permittivity and Born charges with their ground state (14 atoms, 32 k-points, further k-points of its own for the field's response): 22 s on 16 vCPUs (AMD EPYC).", "pydefect, finite-size charge corrections, 24 runs: 2 to 3 s each on 4 vCPUs (AMD EPYC), summing to 57 s.", "Its runs, timed or not, include those on the perfect crystal, and the semilocal search for the defect's structures."]}}